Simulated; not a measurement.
{"formula": "Na3DyBi2S6", "space_group": "C2/m", "property": "band gap", "method": {"name": "HSE06, without phonons or spin–orbit coupling, but for the values that name the coupling", "program": "Our DFT code (and our DFT code for the ground state's spin–orbit coupling)", "known_error": "In our tests on 56 compounds of Tl, Pb or Bi, HSE06 without spin–orbit coupling missed the measured gap by 0.5 eV on average, and was usually too wide."}, "notes": ["HSE06's band edges were sought on its k-mesh, at points where the ground state's bands lie at or near their edges, and where its own levels pointed to a narrower gap. So a place that symmetry doesn't fix is usually taken from those bands, and is only rough.", "Real 4f levels can lie within the gap, and absorb light below it.", "In our tests on 16 gaps under 4 eV, HSE06 with the coupling was 0.2 eV narrower than measured on average, and it can be 1 eV narrower in an ionic crystal.", "Coordinates of k are in the reciprocal axes of the conventional cell.", "The remaining notes are on the crystal's structure and ground state.", "Dy is calculated as trivalent, with its 4f electrons held in the core, so their moment and levels are left out. Its PAW file is pslibrary's, regenerated with an added f projector that was set by agreement with VASP."], "values": {"band_gap_eV": 2.77, "gap_type": "indirect", "valence_top_at": "zone-boundary point k = (0, 1, 0)", "conduction_bottom_at": "near k = (0, 0, 0.19)", "least_direct_gap_eV": 2.96, "least_direct_gap_at": "near k = (0.06, 0, 0.19)", "band_gap_with_spin_orbit_eV": 2.13, "least_direct_gap_with_spin_orbit_eV": 2.32}, "structure": {"cell": {"a": 6.979, "b": 12.09, "c": 7.068, "beta": 109.22}, "sites": [["Na", "2a", 0, 0, 0], ["Na", "4g", 0, 0.3293, 0], ["Dy", "2d", 0, 0.5, 0.5], ["Bi", "4h", 0, 0.1661, 0.5], ["S", "4i", 0.2525, 0, 0.7347], ["S", "8j", 0.241, 0.3372, 0.7344]], "relaxed_in": "r²SCAN", "starting_structure": "a calculated one from the Alexandria database"}, "ground_state": {"method": "r²SCAN", "program": "Our DFT code, and our DFT code for spin–orbit coupling", "energy_above_hull_meV_per_atom": 0, "band_gap_eV": 2.45, "band_gap_with_spin_orbit_eV": 1.81, "magnetic_order_without_4f_moments": "none"}, "notes_on_the_results": {"notes": ["The gap with spin–orbit coupling is HSE06's, less the 0.64 eV that the coupling takes from the gap in r²SCAN on this structure. That is only an estimate. The least direct gap with it is estimated in the same way. HSE06 itself wasn't run with the coupling, which the build that ran it can't add with 4f electrons in the core.", "The remaining notes are on the crystal's structure and ground state.", "The earlier builds can't add it with PAW files that hold 4f electrons in the core. The two runs' gaps are 1.81 eV with the coupling and 2.45 eV without it, and the gap that is given adds that change to the ground state's own."]}, "run_times": {"this_property": ["Our DFT code, HSE06 single point with band energies (12 atoms, 36 k-points, bands at 8 k-points): 2.2 min on 16 vCPUs (Intel Xeon)."]}}